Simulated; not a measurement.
{"formula": "Cu2HgSnS4", "space_group": "I-42m", "property": "dilute substitutional solute", "of": {"solute": "Ga"}, "method": {"name": "r²SCAN supercell, relaxed in a fixed cell and corrected for its strain", "program": "dft", "known_error": "In pure non-magnetic metals, plain r²SCAN missed 22 measured heats of solution by 0.13 eV on average and up to 0.5, 32 changes of volume by 0.6 Å³ and up to 3.8, with transition metals' the worst, and 18 bindings with a vacancy by 0.07 eV and up to 0.2, and all three heats at saturation were 0.3 to 0.7 eV too high; no compound was checked."}, "notes": ["One atom of Ga took the place of one of Sn or Hg or Cu or S in a supercell of 48 atoms that repeats every 10.4 Å, and the atoms were relaxed in the fixed cell. Each of four unlike sites was calculated.", "The values leave out spin–orbit coupling.", "The remaining notes are on the crystal's structure and ground state.", "r²SCAN puts Cu's and Ag's filled d levels too high, so such a compound's gap is typically 0.6 to 1.1 eV too narrow, and can close."], "caution": "Some of these results are doubtful; see the notes after them.", "structure": {"cell": {"a": 5.587, "c": 10.934}, "sites": [["Cu", "4d", 0, 0.5, 0.25], ["Hg", "2a", 0, 0, 0], ["Sn", "2b", 0, 0, 0.5], ["S", "8i", 0.2399, 0.2399, 0.3588]], "relaxed_in": "r²SCAN", "starting_structure": "a calculated one from the Materials Project"}, "values": {"replaces": "Sn", "heat_of_solution_from_its_element_eV": -1.32, "chemical_potential_of_the_replaced_atom_for_that_heat_from_its_element_eV": -0.51, "heat_of_solution_at_saturation_eV": 0.22, "change_of_volume_Å3_per_solute_atom": -11.4}, "ground_state": {"method": "r²SCAN", "program": "dft", "energy_above_hull_meV_per_atom": 6, "magnetic_order": "none"}, "notes_on_the_results": {"notes": ["Its heat of solution on Sn is −1.32 eV, counted from α-Ga (space group Cmce), so dissolving it gives off heat. That is for the growth of the host that favours the solute most, with a chemical potential, counted from the element at 0 K, of −0.51 eV for Sn, in equilibrium with elemental Hg, solid HgS from the Materials Project and solid SnS₂ from the Materials Project. The heat would be −0.48 eV on Hg, 0.46 eV on Cu and 1.47 eV on S, in the growth that favours each. At saturation the heat on Sn is 0.22 eV, with chemical potentials, counted from the elements at 0 K, of −1.54 eV for Ga and −0.51 eV for Sn, in equilibrium with elemental Hg, solid HgS from the Materials Project, solid SnS₂ from the Materials Project, solid Cu₃SnS₄ from Alexandria and solid CuGaS₂ from the Materials Project. That heat depends on how stable solid Cu₃SnS₄ really is, for which only a predicted structure was used. The higher the heat at saturation, the less dissolves.", "With the Ga on Sn, relaxing moves the nearest atoms: 4 S by 0.14 Å inwards. The Ga stays on the site, and as nearest neighbours has 4 S at 2.31 Å. By the cell's stress and the host's bulk modulus, each atom of Ga would shrink the crystal by 11.4 Å³, or 53% of a mean atom's volume. For the fixed cell's strain, 0.02 eV has been taken off its energy there. This state has no moments, and no run started with one on the solute.", "On Hg the Ga would change the volume by −5.6 Å³, and has 4 S at 2.34 Å. On Cu it would change the volume by +11.2 Å³, and has 4 S at 2.21 to 2.35 Å. On S it would change the volume by +8.2 Å³, ends 0.57 Å off the site, and has 2 Cu at 2.46 Å, 1 Hg at 2.53 Å and 1 Sn at 2.75 Å.", "No site between the atoms was calculated. Each cell was relaxed again after the Ga had been pushed 0.3 Å off its place, so that no symmetry could hold it. That gained no more than 0.02 eV. A lower form may still have been missed. Zero-point motion and the entropy of vibrations are left out.", "Only the neutral solute was calculated. The host's bands only touch or overlap slightly, so the real crystal may have a gap, and a charged solute may then cost less."]}, "run_times": {"this_property": ["Choice of a supercell: 4 s on 16 vCPUs (AMD EPYC).", "r²SCAN single point (8 atoms, 1,050 k-points): 28 s on 16 vCPUs (AMD EPYC).", "r²SCAN single point, 10 runs: from 32 s (8 atoms, 1,050 k-points) to 3.9 min (48 atoms, 175 k-points) on 16 vCPUs (AMD EPYC), summing to 22 min.", "r²SCAN relaxation in a fixed cell, 12 runs (48 atoms, 3×3×3 k-mesh): from 56 s (5 steps) to 3.6 min (15 steps) on 16 vCPUs (AMD EPYC), summing to 18 min.", "Together these used 11 vCPU-hours.", "Its runs, timed or not, include those on the perfect crystal, but not any shared ones behind its elements' energies and its competing phases."]}}